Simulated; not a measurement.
{"formula": "Ba4Sn3O10", "space_group": "I4/mmm", "property": "point defect", "of": {"defect": "Sn vacancy", "site": ["Sn", "2a", 0, 0, 0]}, "method": {"name": "r²SCAN supercell at one k-point, searched from several starting structures in PBEsol, corrected for its size, and set against HSE06's band edges", "program": "VASP 6.6.1, with our DFT code for the band edges and the permittivity, our DFT code for the search for higher spins, and pydefect 0.10.1 for the correction", "known_error": "This sort of defect wasn't checked systematically, but donors' levels deeper than 0.1 eV were 0.4 eV from measured ones on average, and anion vacancies' 0.6 eV, and localised holes were up to 0.8 eV too deep; formation energies were 0.5 eV off for Schottky and Frenkel pairs, nearly all in halides, and a like calculation of neutral oxygen vacancies was 0.8 eV off."}, "notes": ["At a charge of −2 or above, the vacancy's holes can bond the anions around it in many ways. So further starting structures brought those anions together, or moved one towards the empty site. The most promising new structures, if any, were also relaxed in r²SCAN, and count where it finds them clearly lower. A still lower one isn't ruled out.", "O₂ is taken as no richer than at 1000 K and 1 bar, and all else is at 0 K.", "The remaining notes are on the crystal's structure and ground state.", "The gap of an oxide of Zn, Cd, In or tetravalent Sn in r²SCAN is often half the real one."], "caution": "Some of these results are doubtful; see the notes after them.", "values": {"host_band_gap_eV": 3.13, "stable_charges": null, "transition_levels": [{"charges": "+2/+1", "above_valence_band_eV": null, "below_conduction_band_eV": null}, {"charges": "+1/0", "above_valence_band_eV": null, "below_conduction_band_eV": null}, {"charges": "0/-3", "above_valence_band_eV": null, "below_conduction_band_eV": null}, {"charges": "-3/-4", "above_valence_band_eV": 1.75, "below_conduction_band_eV": 1.37, "kind": "hole localised at the defect"}], "formation_energy_with_fermi_level_at_valence_band_top_eV": {"+2": null, "+1": 4.91, "0": null, "-1": 7.75, "-3": 10.82, "-4": 12.57}, "formation_energy_with_fermi_level_in_mid_gap_eV": 6.13, "growth_for_these_energies": {"favours_the_defect": "most", "chemical_potentials_from_elements_at_0_K_eV": {"Sn": -4.13}, "in_equilibrium_with": ["O₂ gas at 1000 K and 1 bar", "solid Ba₃Sn₂O₇ from the Materials Project"]}, "opposite_growth": {"chemical_potentials_from_elements_at_0_K_eV": {"Sn": 0.0}, "in_equilibrium_with": ["elemental Sn"], "adds_to_formation_energy_eV": 4.13}, "unpaired_electrons": {"+2": 2, "+1": 1, "0": 2, "-3": 1, "-4": 0}}, "structure": {"cell": {"a": 4.143, "c": 29.83}, "sites": [["Ba", "4e", 0, 0, 0.2969], ["Ba", "4e", 0, 0, 0.4313], ["Sn", "2a", 0, 0, 0], ["Sn", "4e", 0, 0, 0.1387], ["O", "4c", 0, 0.5, 0], ["O", "4e", 0, 0, 0.0692], ["O", "4e", 0, 0, 0.2078], ["O", "8g", 0, 0.5, 0.1379]], "relaxed_in": "r²SCAN", "starting_structure": "a calculated one from the Alexandria database"}, "ground_state": {"method": "r²SCAN", "program": "our DFT code", "energy_above_hull_meV_per_atom": 0, "magnetic_order": "none"}, "notes_on_the_results": {"notes": ["Charges from +4 to −4 were calculated, in a supercell of 85 atoms whose images lie 9.3 Å apart. There, at one mean-value k-point, away from Γ, VASP relaxed 60 defect structures with PBEsol, and then, with r²SCAN, the best at each charge that the defect held. A relaxation stops, often at its first step in the second functional, once it is predicted to gain under 4 meV more in the first or 8 meV in the second, and that gain is counted. One that runs out of steps may have up to 50 meV left. The size correction (after Kumagai and Oba) uses a static permittivity of 14.9 to 18.6 by axis. Of two sites it is on the one that is lowest at a charge of −4, by 0.50 eV in PBEsol. Its other charges were started only there, and on another site its levels may differ.", "Aligned by the mean electrostatic potential, HSE06's valence-band top lies 0.82 eV below r²SCAN's, and its conduction-band bottom 0.14 eV above r²SCAN's, whose gap is 2.17 eV with the supercell's settings. These values leave out spin–orbit coupling, which hardly changes the ground state's gap. Unless it is said below, a deep level stays put while those edges move, so its depth changes by that edge's shift.", "At the level (−3/−4) the hole is localised on a single O (one with 4 Ba and 1 Sn neighbours). Its energy is taken from the orbital that it empties, in the distorted cell with that orbital filled, since r²SCAN would spread it out, and moves with the valence-band top from r²SCAN to HSE06. It isn't clear whether one of its orbitals shifts with a band edge from r²SCAN to HSE06, which leaves its level (+4/+2) and its level (+2/+1) unsettled.", "At a charge of −4, its 6 nearest O (at first 2.07 Å away) move about 0.15 Å outwards. At a charge of 0, with two unpaired electrons and 76% of the atoms' spin on two O, its 6 nearest O (at first 2.07 Å away) move by up to 0.2 Å outwards and 0.8 Å inwards, and two O have formed a bond of 1.26 Å. At a charge of +1, with one unpaired electron and 83% of the atoms' spin on three O, one O atom nearby moves 1.6 Å towards the site, and then has 2 O at 1.37 Å. At a charge of +2, with two unpaired electrons and 66% of the atoms' spin on four O, one O atom nearby moves 1.7 Å, into the empty site, and then has 2 O at 1.39 Å. At a charge of +4, with four unpaired electrons and 79% of the atoms' spin on five O, one O atom nearby moves 1.6 Å, and then has 1 O at 1.30 Å, while one other O atom moves 1.6 Å, and 4 atoms have between them formed 2 O–O bonds of 1.30 Å. At a charge of −3 the defect has the localised hole. 59% of its orbital is on one O, with 22% on another O nearby. The first O's bond to Sn, of 1.96 Å, lengthens by 0.05 Å, and its 4 bonds to Ba, of 2.71 to 2.74 Å, change by between −0.03 and +0.23 Å. The O moves 0.20 Å relative to those neighbours.", "Where a closed shell's last filled and first empty orbitals lay close in energy and were at least partly localised, our DFT code relaxed it in r²SCAN both without spin and as a triplet. For the charge of +4, where they lay 0.08 eV apart, the triplet was then relaxed in VASP too, and there it lies 0.57 eV lower than the closed shell, and so takes its place. The same test on that triplet gave a quintet, which was then relaxed in VASP too, and there it lies 0.05 eV lower than the triplet, and so takes its place. So the spin at +4 is unsure in r²SCAN. For the charge of +2, where they lay 0.02 eV apart, the triplet was then relaxed in VASP too, and there it lies 0.40 eV lower than the closed shell, and so takes its place. For the charge of −2, where they lay 0.00 eV apart, the triplet was then relaxed in VASP too, and there it lies 0.47 eV lower than the closed shell, and so takes its place. No state with opposed spins and no net moment was sought.", "The following capture's numbers are only for information, and aren't settled, since the energy of one of its two charges isn't. At a charge of −1 the defect can capture a hole from the valence-band top, which frees 1.58 eV. The energy that the atoms then give to phonons is uncertain, since before they move the captured carrier may lie partly in a band, so it isn't given, and nor is what follows from it. Any error in HSE06's gap passes into these energies. This capture is at the level (0/−1), 1.58 eV above the valence-band top and 1.55 eV below the conduction-band bottom. That isn't among the levels above, since the state at a charge of −1 seems to miss being stable by 0.03 eV (which isn't settled) where it comes nearest. In that state, with one unpaired electron and 91% of the atoms' spin on two O, its 6 nearest O (at first 2.07 Å away) move by up to 0.2 Å outwards and 0.5 Å inwards, and two O have formed a bond of 1.36 Å. The hole is taken from its band's edge, though by this method it first traps itself in this crystal, by 0.38 eV, which would lower the zero-phonon line by as much.", "This method gives each carrier all of its band edge's move from r²SCAN to HSE06, or none of it, though a carrier may really take a part. Carriers that several atoms near the defect share are given none, which may leave the calculated state too low at a charge of +4, +3, +2, +1, 0 and −2. So the energy at a charge of +4, +2, 0 or −2 turns on that, and isn't settled. That leaves the list of stable charges and the levels (+4/+2), (+2/+1), (+1/0) and (0/−3) unsettled.", "At a charge of +4, but for the move of the valence-band top to HSE06's, holes are bound hardly more deeply than in the perfect crystal, if at all, and may lie on the host. So that charge isn't counted. By this method a hole also traps itself in the perfect crystal, by 0.38 eV, so no more than the rest of its depth binds it to the defect. Whether a charge more positive than +2 is stable isn't known, since that turns on an energy that this method can't give.", "These numbers aren't settled, and are only for information. The charges that came out stable are +4, +2, +1, 0, −3 and −4. With the Fermi level at the valence-band top, the formation energy came out at 2.57 eV at a charge of +4, 3.50 eV at +3, 3.97 eV at +2, 6.17 eV at 0 and 9.34 eV at −2. Counted from the valence-band top, the runs put the level (+4/+2) at 0.70 eV, the level (+2/+1) at 0.94 eV, the level (+1/0) at 1.26 eV and the level (0/−3) at 1.55 eV.", "The size correction reaches 2.2 eV, so the energy at a charge of −4 is less sure. Each charge's spin was chosen at a k-point that splits degenerate levels, and in PBEsol unless another came close there or a triplet was run as above, so a higher one may be the true one. Only the nearest neighbours are listed, so longer bonds may be left out. HSE06 often makes so wide a gap too narrow, by a few tenths of an eV or, in the widest, by over 2 eV, so levels may lie further from one edge or both than is given, and one just inside the true gap may be missed. The edges' error also passes into the formation energies of charged states, and of those with a shallow or localised carrier."]}, "run_times": {"this_property": ["Our DFT code, r²SCAN single point (17 atoms, 49 k-points): 8 s on 4 vCPUs (AMD EPYC).", "Our DFT code, HSE06 single point with band energies (17 atoms, 49 k-points, bands at 2 k-points): 71 s on 16 vCPUs (AMD EPYC).", "Our DFT code, r²SCAN single point with band energies (17 atoms, 81 k-points, bands at 4 k-points): 13 s on 4 vCPUs (AMD EPYC).", "Our DFT code, r²SCAN DFPT Γ-point phonons, permittivity and Born charges with their ground state (17 atoms, 81 k-points, further k-points of its own for the field's response): 46 s on 16 vCPUs (AMD EPYC).", "pydefect, finite-size charge corrections, 73 runs: 2 to 9 s each on 4 vCPUs, summing to 3.2 min.", "Our DFT code, r²SCAN relaxation of a supercell's atoms, to compare its spins, 8 runs (84 atoms, 1 k-point): from 1.7 min (2 steps) to 18 min (spin-polarised, 5 steps) on 4 vCPUs (Intel Xeon), summing to 88 min.", "Its runs, timed or not, include those on the perfect crystal, and any on an element, but not those behind its hull of competing phases."]}}